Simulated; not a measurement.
{"formula": "Ti8C5", "space_group": "R-3m", "property": "surface energy and work function", "of": {"face": "(0 0 0 1)", "terminations": ["4 Ti, with 4 C at 1.17 Å beneath it as cut", "C, with 4 Ti at 1.31 Å beneath it as cut"]}, "method": {"name": "r²SCAN on a slab", "program": "dft", "known_error": "In our r²SCAN tests, work functions were 0.2 eV too low on average and up to 0.7 (37 faces of 16 crystals), and five elements' mean surface energies within 21% of measurement; compounds' are untested."}, "notes": ["The surface stress is rough: in our test on one face of a metal, it went from 0.8 to 1.9 N/m with the mesh and the thickness.", "The cut breaks 37.0 Ti–Ti (3.12 to 3.19 Å) and 9.2 Ti–C (2.16 Å) bonds per nm², for the two new faces together.", "The slab's two sides differ, so its energy and stress are their means, and any pair of numbers is in the order of the terminations.", "The slab is bare and stoichiometric. A learned potential (PET-OMat) chose its cut and starting positions, from which r²SCAN relaxed it, with its middle held. A reconstruction may have been missed, and no other thickness was tried."], "caution": "The crystal's structure or ground state is in some doubt; see the notes after the results.", "structure": {"cell": {"a": 6.121, "c": 14.852}, "sites": [["Ti", "6c", 0, 0, 0.2442], ["Ti", "18h", 0.162, 0.838, 0.0877], ["C", "3a", 0, 0, 0], ["C", "3b", 0, 0, 0.5], ["C", "9d", 0.5, 0, 0.5]], "relaxed_in": "r²SCAN", "starting_structure": "a calculated one from the Materials Project", "slab": {"atoms": 39, "thickness_A": 14.9, "surface_cell": {"a": 6.12, "b": 6.12, "gamma": 120.0}}}, "values": {"mean_surface_energy_J_per_m2": 2.59, "work_function_eV": [4.7, 4.86], "mean_tensile_surface_stress_averaged_over_directions_N_per_m": 0.2, "outer_atoms_move_out_from_slab_middle_A": [{"Ti": -0.05}, {"C": -0.21}]}, "ground_state": {"method": "r²SCAN", "program": "dft", "energy_above_hull_meV_per_atom": 21, "magnetic_order": "none"}, "notes_on_the_results": {"notes": ["Another cut of this face gives 2.57 J/m².", "The remaining notes are on the crystal's structure and ground state.", "Learned potentials relaxed some other structures of this formula and put them higher, and DFT didn't calculate them, so one may still be lower."]}, "run_times": {"this_property": ["The learned potential PET-OMat, first guess at the structure, which DFT may not use (13 atoms): 8 s on 4 vCPUs (Intel Xeon).", "The learned potential PET-OMat, screening and relaxations of candidate slabs, 3 runs (at most 112 atoms): from 44 s (1 face) to 4.5 min (12 faces) on 16 vCPUs (AMD EPYC), summing to 6.8 min.", "r²SCAN relaxation in a fixed cell, 5 runs (cell with vacuum): from 84 s (39 atoms, 36 k-points, 4 steps) to 32 min (78 atoms, 24 k-points, 6 steps) on 16 vCPUs, summing to 68 min.", "r²SCAN single point, 10 runs: from 19 s (13 atoms, 1,053 k-points) to 3.7 min (78 atoms, 54 k-points, cell with vacuum) on 16 vCPUs, summing to 15 min.", "Together these used 24 vCPU-hours.", "These runs were for 5 cuts of its faces together."]}}